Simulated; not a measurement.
{"formula": "Cs2U2O7", "space_group": "C2/m", "property": "surface energy and band edges", "of": {"face": "(2 0 -1)", "termination": "O, with O at 0.42 Å and U at 0.94 Å beneath it as cut"}, "method": {"name": "r²SCAN on a slab, with HSE06 for the band edges that are marked so", "program": "dft", "known_error": "In our tests on ten faces, ionisation energies were on average 0.4 eV off in HSE06 and 0.8 in r²SCAN, and up to 1.1 and 1.7 too low (MgO), and seven faces' affinities 0.3 and 0.4 eV off on average, and up to 0.9 and 1.2; the surface energy is untested."}, "notes": ["The cut breaks 11.3 Cs–O (3.25 Å) and 5.7 U–O (2.33 Å) bonds per nm², for the two new faces together.", "The slab is bare and stoichiometric. A learned potential (PET-OMat) chose its cut and starting positions, from which r²SCAN relaxed it, with its middle held. A reconstruction may have been missed.", "The remaining notes are on the crystal's structure and ground state.", "Where empty 5f levels set the gap, that in r²SCAN can be far narrower than a hybrid functional's, and we haven't tested it against measurement.", "With spin–orbit coupling a gap in r²SCAN is usually too narrow, so it needn't be nearer the real one than the gap without."], "caution": "Some of these results are doubtful; see the notes after them.", "values": {"surface_energy_J_per_m2": 0.46, "ionisation_energy_eV": 4.87, "electron_affinity_eV": 2.94, "ionisation_energy_hse06_eV": 5.71, "electron_affinity_hse06_eV": 2.19, "gap_at_face_eV": 1.93, "tensile_surface_stress_averaged_over_directions_N_per_m": 0.4, "outer_atoms_move_out_from_slab_middle_A": {"O": -0.12}}, "structure": {"cell": {"a": 14.574, "b": 4.338, "c": 7.552, "beta": 113.6}, "sites": [["Cs", "4i", 0.3977, 0, 0.5846], ["U", "4i", 0.1473, 0, 0.9917], ["O", "2a", 0, 0, 0], ["O", "4i", 0.089, 0, 0.7241], ["O", "4i", 0.1997, 0, 0.2591], ["O", "4i", 0.3094, 0, 0.0044]], "relaxed_in": "r²SCAN", "starting_structure": "a calculated one from the Materials Project", "slab": {"atoms": 33, "thickness_A": 18.6, "surface_cell": {"a": 4.34, "b": 8.41, "gamma": 75.1}}}, "ground_state": {"method": "r²SCAN", "program": "dft", "energy_above_hull_meV_per_atom": 7, "magnetic_order": "none"}, "notes_on_the_results": {"notes": ["The band edges in HSE06 rest on its gap for the crystal, of 3.52 eV. Spin–orbit coupling, which is left out, may narrow this gap, as it does those of UO₃'s forms by 0.4 to 1.0 eV (Wei et al., 2025). Without it, HSE06's gaps for four of those are 0.3 to 1.3 eV wider than the measured ones. A uranyl group also absorbs light from about 2.5 eV (Skrodzki et al., 2018, Sci. Rep. 8, 11629), by an excitation within the group, which a band gap leaves out.", "The surface stress isn't converged with thickness: a thinner slab gives 0.2 N/m.", "The values leave out spin–orbit coupling, which takes the crystal's gap from 1.93 to 1.40 eV, and can move both band edges.", "The remaining notes are on the crystal's structure and ground state.", "The crystal lies 7 meV per atom above another structure of this formula, one built by analogy with a form of Ba₂U₂O₇, in space group Imma."]}, "run_times": {"this_property": ["The learned potential PET-OMat, first guess at the structure, which DFT may not use (11 atoms): 8 s on 4 vCPUs (AMD EPYC).", "The learned potential PET-OMat, screening and relaxations of candidate slabs, 3 runs (at most 128 atoms): from 59 s (1 face) to 6.8 min (15 faces) on 16 vCPUs, summing to 9.3 min.", "r²SCAN relaxation in a fixed cell, 6 runs (cell with vacuum): from 16 s (22 atoms, 8 k-points, 5 steps) to 93 s (88 atoms, 6 k-points, 6 steps) on 16 vCPUs (AMD EPYC), summing to 3.5 min.", "r²SCAN single point, 8 runs: from 10 s (11 atoms, 72 k-points) to 43 s (55 atoms, 2 k-points, cell with vacuum) on 4 vCPUs (AMD EPYC), summing to 3.4 min.", "r²SCAN single point, 4 runs (cell with vacuum): from 21 s (33 atoms, 15 k-points) to 61 s (88 atoms, 6 k-points) on 16 vCPUs (AMD EPYC), summing to 2.2 min.", "r²SCAN single point with band energies, 3 runs (cell with vacuum): from 34 s (33 atoms, 15 k-points, bands at 32 k-points) to 95 s (88 atoms, 6 k-points, bands at 17 k-points) on 16 vCPUs (AMD EPYC), summing to 2.8 min.", "r²SCAN single point with band energies, 2 runs (11 atoms, bands at 1 k-point): 10 s (48 k-points) and 10 s (36 k-points) on 4 vCPUs (AMD EPYC).", "HSE06 single point with band energies (11 atoms, 48 k-points, bands at 3 k-points): 2.0 min on 16 vCPUs (AMD EPYC).", "HSE06 single point, 3 runs (cell with vacuum): from 3.7 min (22 atoms, 9 k-points) to 10 min (55 atoms, 2 k-points) on 16 vCPUs (AMD EPYC), summing to 20 min.", "Together these used 11 vCPU-hours.", "These runs were for 3 cuts of its faces together."]}}